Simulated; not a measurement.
{"formula": "Cu2MnGaTe4", "space_group": "I-42m", "property": "magnetic moments under pressure", "method": {"name": "r²SCAN+rVV10, from cells of slightly less and more volume with the shape and atoms relaxed, at 0 K", "program": "dft", "known_error": "In our tests of r²SCAN on three strongly magnetic metals, the net moment's fall with pressure was within 12% of the measured one in two of them, but three times too small in YFe₂, and in 29 crystals whose d ln m/d ln V was 1 or more, another meta-GGA found no magnetic order in half, and typically differed by a factor of two in the rest."}, "notes": ["The values leave out spin–orbit coupling.", "The remaining notes are on the crystal's structure and ground state.", "r²SCAN+rVV10 can give a metal moments that are too large, or that the real one lacks, and can choose the wrong order."], "values": {"log_moment_slope_with_log_volume": 0.49, "hydrostatic_bulk_modulus_GPa": 54.5}, "structure": {"cell": {"a": 6.022, "c": 11.95}, "sites": [["Cu", "4d", 0, 0.5, 0.25], ["Mn", "2a", 0, 0, 0], ["Ga", "2b", 0, 0, 0.5], ["Te", "8i", 0.2531, 0.2531, 0.1323]], "relaxed_in": "r²SCAN+rVV10", "starting_structure": "a calculated one from the Alexandria database"}, "ground_state": {"method": "r²SCAN+rVV10", "program": "dft", "energy_above_hull_meV_per_atom": 29, "magnetic_order": "ferromagnetic"}, "notes_on_the_results": {"notes": ["With 2% less and more volume (steps of 0.02 in ln V), and the shape and atoms relaxed, in the same magnetic order, the pressure changes by +1.14 and −1.04 GPa, which is a bulk modulus of 54.5 GPa. Each 1% of volume changes a by 0.32% and c by 0.37%.", "The integral of the spin density's size, which is 0.65 μB per atom, changes by −0.99% when squeezed and by +0.96% when stretched, so d ln m/d ln V is 0.49. The net moment doesn't change."]}, "run_times": {"this_property": ["r²SCAN+rVV10 relaxation in a fixed cell, 5 runs (8 atoms, 432 k-points, spin-polarised): from 19 s (1 step) to 33 s (3 steps) on 16 vCPUs (AMD EPYC), summing to 2.1 min."]}}